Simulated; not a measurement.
{"formula": "C2H2N6", "space_group": "P2_1/c", "property": "Bader charges", "method": {"name": "r²SCAN+rVV10, with Bader's analysis of the density", "program": "our DFT code", "known_error": "In our tests on over 100 crystals, our DFT code's and VASP's mean charges of an element differed by 0.01 e in the median, and by about 0.3 e at most, in perchlorates, where our DFT code's match a calculation with all the electrons."}, "notes": ["Sites are numbered by element in the order of the structure's list, and are given only where an element's atoms differ by 0.05 e or more.", "A Bader charge is not an oxidation state: in a salt it's usually smaller, and in an alloy it also counts how the atoms share the space.", "Our own script averages the atoms' charges, and gives any maximum of the density on a bond between two like atoms of a non-metal or metalloid to those atoms.", "The remaining notes are on the crystal's structure and ground state.", "In a crystal of molecules, the gap in r²SCAN+rVV10 was typically 35 to 45% narrower than by G₀W₀ in our tests."], "values": {"mean_charges_e": {"C": 1.01, "H": 0.56, "N": -0.52}, "charges_of_unlike_sites_e": {"N1": -0.1, "N2": -0.62, "N3": -0.85}, "mean_basin_volumes_Å3": {"C": 6.3, "H": 2.2, "N": 12.7}}, "structure": {"cell": {"a": 3.461, "b": 11.867, "c": 5.154, "beta": 117.92}, "sites": [["C", "4e", 0.013, 0.0101, 0.136], ["H", "4e", 0.0143, 0.1779, 0.3114], ["N", "4e", 0.0169, 0.6675, 0.5927], ["N", "4e", 0.0306, 0.5879, 0.7749], ["N", "4e", 0.0099, 0.1232, 0.1553]], "relaxed_in": "r²SCAN+rVV10", "starting_structure": "a measured one from the Crystallography Open Database"}, "ground_state": {"method": "r²SCAN+rVV10", "program": "our DFT code", "energy_above_hull_meV_per_atom": 412, "magnetic_order": "none"}, "notes_on_the_results": {"notes": ["The remaining notes are on the crystal's structure and ground state.", "Its volume ends 6% smaller than in the measured structure from which it began. The calculation leaves out thermal and zero-point expansion."]}, "run_times": {"this_property": ["Our DFT code, r²SCAN+rVV10 single point with Bader charges (20 atoms, 192 k-points): 10 s on 16 vCPUs (AMD EPYC)."]}}